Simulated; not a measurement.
{"material": "YIr on AlP(001)", "family": "metallic compounds on III–V and II–VI semiconductors", "design": {"semiconductor": "AlP", "face": "(001)", "contact": "YIr"}, "name": "YIr on AlP(001)", "semiconductor": "AlP", "semiconductor_face": "(001)", "contact": "YIr", "contact_structure": "relaxed from COD 1523282", "contact_space_group": "Pm-3m", "spin": "none, so any magnetic order is left out", "terminating_element": null, "segregated_element": null, "method": "Periodic cells of alternating semiconductor and contact, each with two interfaces and its own orientation of the contact, which takes the strain. The learned potential PET-MAD chose each cell's endings and arrangement. Our DFT code then relaxed all but the semiconductor's middle in r²SCAN (PAW, 480 eV). A barrier joins r²SCAN's Fermi level to the bulk's HSE06 band edges through the electrostatic potential in that middle, with spin–orbit coupling in the valence edge. It and the interface energy are means of the cell's two interfaces. The interface energy is against the bulk semiconductor and the strained contact, whose strain energy is the learned potential's, at the chemical potentials given, and against the pure element for any added atoms. A relaxation has settled once its forces are under 0.12 eV/Å and the next step promises under 0.03 eV, or once they are under 0.35 eV/Å and two steps have gained under 0.03 eV.", "check_against_measurements": {"summary": "This method failed its comparison with measurements on such contacts. Against 47 published barriers of cleanly laid contacts on III–V crystals, nearly all pure metals and two on an antimony-covered face, it was 0.30 eV off (root mean square), and 0.19 eV too low on average. The difference between two contacts on one crystal was 0.22 eV off, which is worse than the 0.17 eV of predicting none, though the difference between two semiconductors under one metal did beat that. These compounds, the ordered alloys and interface energies are unchecked. So these values are this method's, and aren't known to be a real contact's.", "properties": {}}, "notes": ["every interface is clean and at 0 K; the search lets the outer 3 to 4 Å of each crystal mix, which for a reactive metal can take up most or all of the contact, as that may be only 11 Å thick", "the search is short and can miss the lowest arrangement, and the barriers have no image lowering or band bending", "the k-mesh is shifted to leave out the zone's centre, so states at a band's very edge aren't sampled; a negative barrier means that the Fermi level lies in the band, and its size is rough", "VASP supplied the band edges' small steps from the k-mesh to the true extrema, and the spin–orbit shift"], "caution": "Some of these results are doubtful; see the notes after them.", "electron_barrier_eV": 0.37, "hole_barrier_eV": 1.88, "hse06_band_gap_eV": 2.26, "interface_energy_J_per_m2": -0.2, "values_are": "means over the cells", "cells_without_a_result": 0, "barrier_standard_error_eV": 0.14, "barrier_standard_error_is": "from the 0.14 eV by which such a contact's cells usually scatter", "chemical_potentials_against_the_elements_eV": {"Al": -0.75, "P": -0.75, "Y": -0.88, "Ir": -0.88}, "cells": [{"contact_face": "(100)", "contact_strains_percent": [1.3, 1.3], "area_angstrom2": 59.9, "formula": "Al36Ir19P41Y25", "electron_barrier_eV": 0.37, "hole_barrier_eV": 1.88, "interface_energy_J_per_m2": -0.2, "k_mesh": [4, 4, 1], "largest_force_eV_per_angstrom": 0.096, "relaxation_settled": true, "thickest_mixed_layer_angstrom": 2.6, "contact_atoms": 44, "contact_atoms_over_3.6_angstrom_from_the_semiconductors": 23, "structure_from_the_learned_potential": {"lattice_angstrom": [[7.738, 0.0, 0.0], [0.0, 7.738, 0.0], [1.128, -3.523, 41.969]], "species": ["Ir", "Ir", "Ir", "Ir", "Ir", "Y", "Y", "Y", "Y", "Y", "P", "P", "P", "P", "Y", "Al", "Al", "Al", "Al", "P", "P", "P", "P", "Al", "Al", "Al", "Al", "P", "P", "P", "P", "Al", "Al", "Al", "Al", "P", "P", "P", "P", "Al", "Al", "Al", "Al", "P", "P", "P", "P", "Al", "Al", "Al", "Al", "P", "P", "P", "P", "Al", "Al", "Al", "Al", "P", "P", "P", "P", "Al", "Al", "Al", "Al", "P", "P", "P", "P", "Al", "Al", "Al", "Al", "P", "P", "P", "P", "Al", "Al", "Al", "Al", "P", "P", "P", "P", "Y", "Y", "Y", "Y", "Ir", "Ir", "Ir", "Ir", "P", "Y", "Y", "Y", "Y", "Y", "Ir", "Ir", "Ir", "Ir", "Ir", "Y", "Y", "Y", "Y", "Y", "Ir", "Ir", "Ir", "Ir", "Ir", "Y", "Y", "Y", "Y", "Y"], "cartesian_positions_angstrom": [[3.517, 0.732, -17.05], [0.574, 6.848, -17.033], [2.064, 3.784, -16.998], [6.729, 2.311, -16.976], [5.117, 5.294, -16.982], [5.919, 7.71, -15.605], [1.352, 1.512, -15.26], [7.443, 4.59, -15.26], [4.372, 2.963, -15.262], [2.765, 6.054, -15.251], [0.212, 7.14, -13.812], [4.011, 0.312, -13.673], [1.984, 3.741, -13.328], [5.838, 3.815, -12.99], [5.81, 6.415, -12.299], [0.155, 3.734, -11.743], [3.781, 3.784, -11.74], [0.772, 7.69, -11.523], [3.215, 0.175, -11.462], [3.889, 5.809, -10.334], [0.004, 5.716, -10.306], [7.727, 1.868, -10.305], [3.857, 2.027, -10.178], [5.823, 1.932, -8.896], [1.947, 5.817, -8.907], [1.894, 1.979, -8.873], [5.809, 5.762, -8.866], [1.937, 0.014, -7.546], [5.808, 7.724, -7.542], [5.809, 3.846, -7.509], [1.923, 3.905, -7.512], [3.863, 3.87, -6.144], [3.87, -0.002, -6.154], [0.001, 3.878, -6.134], [0.005, -0.005, -6.153], [3.869, 5.804, -4.788], [3.869, 1.935, -4.788], [0.0, 5.804, -4.788], [0.0, 1.935, -4.788], [5.804, 1.935, -3.42], [5.804, 5.804, -3.42], [1.935, 1.935, -3.42], [1.935, 5.804, -3.42], [5.804, 3.869, -2.052], [5.804, 0.0, -2.052], [1.935, 3.869, -2.052], [1.935, 0.0, -2.052], [0.0, 0.0, -0.684], [0.0, 3.869, -0.684], [3.869, 0.0, -0.684], [3.869, 3.869, -0.684], [0.0, 1.935, 0.684], [0.0, 5.804, 0.684], [3.869, 1.935, 0.684], [3.869, 5.804, 0.684], [1.935, 5.804, 2.052], [1.935, 1.935, 2.052], [5.804, 5.804, 2.052], [5.804, 1.935, 2.052], [1.935, 0.0, 3.42], [1.935, 3.869, 3.42], [5.804, 0.0, 3.42], [5.804, 3.869, 3.42], [3.869, 3.869, 4.788], [3.869, 0.0, 4.788], [7.738, 3.869, 4.788], [7.738, 0.0, 4.788], [3.878, 5.804, 6.158], [3.871, 1.933, 6.175], [7.733, 5.806, 6.17], [7.732, 1.933, 6.166], [1.945, 5.805, 7.504], [5.798, 5.805, 7.536], [1.926, 1.933, 7.521], [5.807, 1.935, 7.542], [1.928, 3.88, 8.888], [1.933, 7.726, 8.899], [5.804, 7.734, 8.939], [5.803, 3.875, 8.931], [7.758, 7.68, 10.277], [0.021, 3.883, 10.274], [3.847, 0.049, 10.281], [3.841, 3.852, 10.266], [0.079, 1.91, 11.651], [7.711, 5.789, 11.841], [3.819, 5.794, 11.766], [3.841, 1.964, 11.81], [1.952, 7.714, 13.078], [5.718, -0.019, 12.992], [5.762, 3.873, 13.005], [1.88, 3.926, 13.144], [-0.157, 1.968, 13.983], [7.737, 5.99, 14.35], [3.952, 5.448, 14.266], [3.704, 0.467, 15.156], [5.908, 1.674, 15.52], [5.604, 6.812, 16.462], [2.262, 5.882, 16.392], [7.17, 4.034, 16.359], [3.758, 3.042, 16.346], [0.911, 1.016, 16.44], [7.845, 6.462, 18.212], [4.752, 4.858, 18.256], [1.575, 3.41, 18.124], [6.204, 1.74, 18.013], [3.22, 0.339, 18.125], [5.492, 7.23, 19.834], [2.407, 5.716, 19.831], [7.052, 4.11, 19.806], [3.939, 2.582, 19.804], [0.855, 1.048, 19.824], [7.818, 6.466, 21.55], [4.726, 4.899, 21.531], [1.63, 3.37, 21.518], [6.269, 1.806, 21.506], [3.178, 0.277, 21.516], [5.496, 7.23, 23.243], [2.405, 5.693, 23.24], [7.046, 4.134, 23.15], [3.953, 2.581, 23.237], [0.862, 1.052, 23.245]]}, "structure_relaxed_in_r2scan": {"lattice_angstrom": [[7.738, 0.0, 0.0], [0.0, 7.738, 0.0], [1.138, -3.528, 42.031]], "species": ["Ir", "Ir", "Ir", "Ir", "Ir", "Y", "Y", "Y", "Y", "Y", "P", "P", "P", "P", "Y", "Al", "Al", "Al", "Al", "P", "P", "P", "P", "Al", "Al", "Al", "Al", "P", "P", "P", "P", "Al", "Al", "Al", "Al", "P", "P", "P", "P", "Al", "Al", "Al", "Al", "P", "P", "P", "P", "Al", "Al", "Al", "Al", "P", "P", "P", "P", "Al", "Al", "Al", "Al", "P", "P", "P", "P", "Al", "Al", "Al", "Al", "P", "P", "P", "P", "Al", "Al", "Al", "Al", "P", "P", "P", "P", "Al", "Al", "Al", "Al", "P", "P", "P", "P", "Y", "Y", "Y", "Y", "Ir", "Ir", "Ir", "Ir", "P", "Y", "Y", "Y", "Y", "Y", "Ir", "Ir", "Ir", "Ir", "Ir", "Y", "Y", "Y", "Y", "Y", "Ir", "Ir", "Ir", "Ir", "Ir", "Y", "Y", "Y", "Y", "Y"], "cartesian_positions_angstrom": [[3.517, 0.731, -17.1], [0.566, 6.838, -17.101], [2.062, 3.784, -17.057], [6.721, 2.312, -17.019], [5.109, 5.294, -17.01], [5.92, 7.699, -15.616], [1.36, 1.495, -15.299], [7.444, 4.606, -15.306], [4.374, 2.967, -15.294], [2.75, 6.072, -15.277], [0.218, 7.169, -13.77], [4.008, 0.321, -13.649], [1.99, 3.758, -13.305], [5.851, 3.794, -13.011], [5.804, 6.41, -12.32], [0.148, 3.735, -11.772], [3.801, 3.78, -11.77], [0.731, 7.681, -11.505], [3.218, 0.157, -11.462], [3.876, 5.789, -10.325], [0.009, 5.693, -10.29], [7.736, 1.888, -10.302], [3.857, 2.029, -10.192], [5.822, 1.933, -8.92], [1.945, 5.802, -8.911], [1.902, 1.984, -8.886], [5.807, 5.76, -8.888], [1.936, 0.008, -7.552], [5.809, 7.723, -7.553], [5.809, 3.846, -7.513], [1.927, 3.899, -7.501], [3.869, 3.868, -6.154], [3.871, -0.002, -6.172], [-0.002, 3.877, -6.146], [0.004, -0.005, -6.17], [3.869, 5.804, -4.788], [3.869, 1.935, -4.788], [0.0, 5.804, -4.788], [0.0, 1.935, -4.788], [5.804, 1.935, -3.42], [5.804, 5.804, -3.42], [1.935, 1.935, -3.42], [1.935, 5.804, -3.42], [5.804, 3.869, -2.052], [5.804, 0.0, -2.052], [1.935, 3.869, -2.052], [1.935, 0.0, -2.052], [0.0, 0.0, -0.684], [0.0, 3.869, -0.684], [3.869, 0.0, -0.684], [3.869, 3.869, -0.684], [0.0, 1.935, 0.684], [0.0, 5.804, 0.684], [3.869, 1.935, 0.684], [3.869, 5.804, 0.684], [1.935, 5.804, 2.052], [1.935, 1.935, 2.052], [5.804, 5.804, 2.052], [5.804, 1.935, 2.052], [1.935, 0.0, 3.42], [1.935, 3.869, 3.42], [5.804, 0.0, 3.42], [5.804, 3.869, 3.42], [3.869, 3.869, 4.788], [3.869, 0.0, 4.788], [7.738, 3.869, 4.788], [7.738, 0.0, 4.788], [3.877, 5.804, 6.151], [3.87, 1.934, 6.167], [7.729, 5.806, 6.156], [7.728, 1.935, 6.16], [1.938, 5.81, 7.507], [5.798, 5.807, 7.545], [1.924, 1.934, 7.53], [5.802, 1.936, 7.556], [1.917, 3.887, 8.873], [1.926, 7.728, 8.887], [5.798, 7.734, 8.927], [5.796, 3.88, 8.925], [7.751, 7.687, 10.285], [0.014, 3.89, 10.283], [3.838, 0.039, 10.278], [3.825, 3.873, 10.263], [0.053, 1.912, 11.659], [7.71, 5.799, 11.809], [3.813, 5.803, 11.774], [3.821, 1.973, 11.749], [1.951, 7.758, 13.095], [5.691, 0.005, 13.021], [5.772, 3.883, 12.963], [1.854, 3.93, 13.125], [-0.153, 1.966, 13.997], [7.663, 5.956, 14.291], [3.97, 5.429, 14.258], [3.626, 0.458, 15.215], [5.946, 1.644, 15.562], [5.597, 6.804, 16.469], [2.261, 5.897, 16.346], [7.179, 4.019, 16.376], [3.781, 3.07, 16.305], [0.946, 1.038, 16.463], [7.854, 6.446, 18.214], [4.753, 4.844, 18.26], [1.599, 3.421, 18.127], [6.228, 1.728, 18.062], [3.246, 0.33, 18.15], [5.509, 7.22, 19.836], [2.417, 5.71, 19.819], [7.056, 4.098, 19.811], [3.95, 2.574, 19.793], [0.871, 1.046, 19.83], [7.828, 6.456, 21.544], [4.726, 4.896, 21.539], [1.642, 3.368, 21.523], [6.271, 1.797, 21.517], [3.188, 0.266, 21.532], [5.506, 7.225, 23.243], [2.405, 5.691, 23.234], [7.051, 4.127, 23.155], [3.962, 2.573, 23.233], [0.862, 1.048, 23.24]]}}], "notes_on_the_results": {"notes": ["in cell 1 the two interfaces together are rich in the semiconductor's anions, as the search could choose among a face's endings and add atoms; a real contact with fewer to draw on could have another barrier", "the chemical potentials given are in the middle of the range that the two crystals allow; the search could add or remove atoms at those, as if from a reservoir, and the interface energy includes what that gained; had the two crystals been their only source, with pure elements left over, the same cells would give about 1.0 J/m², or less if those elements reacted in turn", "in its cell the two crystals have mixed, so the interface isn't abrupt: the barrier there is that of the mixed layer found, and not of the contact's own crystal and face, and the interface energy includes the heat of that reaction, as far as this thin cell and short search let it go"]}, "run_times": ["structure search with the learned potential PET-MAD, 2 runs (115 to 121 atoms): 463 to 584 s each on 16 vCPUs (AMD EPYC).", "r²SCAN relaxation in our DFT code (121 atoms): 63 s on 16 vCPUs (AMD EPYC).", "r²SCAN single point in our DFT code (121 atoms): 371 s on 16 vCPUs (AMD EPYC)."]}